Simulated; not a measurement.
{"formula": "Rb3Dy2BiTe6", "space_group": "C2/m", "property": "band gap", "method": {"name": "HSE06, without phonons or spin–orbit coupling", "program": "our DFT code", "known_error": "In our tests on 56 compounds of Tl, Pb or Bi, HSE06 without spin–orbit coupling missed the measured gap by 0.5 eV on average, and was usually too wide."}, "notes": ["Spin–orbit coupling, which is left out, may narrow this gap.", "In our tests on 266 insulators with bismuth, it took 0.45 eV off the gap in the median, and up to 1.7.", "HSE06's band edges were sought on its k-mesh, at points where the ground state's bands lie at or near their edges, and where its own levels pointed to a narrower gap. So a place that symmetry doesn't fix is usually taken from those bands, and is only rough.", "Real 4f levels can lie within the gap, and absorb light below it.", "The gap with spin–orbit coupling isn't calculated, since our PAW files with 4f electrons in the core are only scalar-relativistic.", "Coordinates of k are in the reciprocal axes of the conventional cell.", "The remaining notes are on the crystal's structure and ground state.", "Dy is calculated as trivalent, with its 4f electrons held in the core, so their moment and levels are left out. Its PAW file is pslibrary's, regenerated with an added f projector that was set by agreement with VASP."], "structure": {"cell": {"a": 7.823, "b": 13.548, "c": 8.817, "beta": 107.19}, "sites": [["Rb", "2a", 0, 0, 0], ["Rb", "4g", 0, 0.3352, 0], ["Dy", "4h", 0, 0.1669, 0.5], ["Bi", "2d", 0, 0.5, 0.5], ["Te", "4i", 0.2288, 0, 0.7017], ["Te", "8j", 0.2367, 0.3309, 0.7025]], "relaxed_in": "r²SCAN+rVV10", "starting_structure": "a calculated one from the Alexandria database"}, "values": {"band_gap_eV": 2.67, "gap_type": "indirect", "valence_top_at": "near k = (0.1, 0.13, −0.02)", "conduction_bottom_at": "zone-boundary point k = (0, 1, 0)", "least_direct_gap_eV": 2.95, "least_direct_gap_at": "near k = (0, 0.41, 0)", "band_gap_with_spin_orbit_eV": null}, "ground_state": {"method": "r²SCAN+rVV10", "program": "our DFT code", "energy_above_hull_meV_per_atom": 3, "band_gap_eV": 2.29, "magnetic_order_without_4f_moments": "none"}, "run_times": {"this_property": ["Our DFT code, HSE06 single point with band energies (12 atoms, 3×3×3 k-mesh, bands at 8 k-points): 2.4 min on 16 vCPUs (AMD EPYC)."]}}